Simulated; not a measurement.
{"formula": "K4BaNp3O12", "space_group": "Im-3m", "property": "relaxed structure and formation energy", "method": {"name": "r²SCAN+U (U = 1 eV on Np)", "program": "dft", "known_error": "On 18 oxides and halides of Np and Pu in our tests, each left out of the fit of its elements' energies, it missed measured formation enthalpies by 0.04 eV per atom on average, but, partly against estimated enthalpies, it put some halides 0.05 to 0.27 too low."}, "notes": ["A learned potential took the relaxation's first steps, and DFT finished it. No distortion of lower symmetry was looked for, except any that an order of spins or orbitals brings, so the crystal may be unstable against one.", "The values with spin–orbit coupling rest on a further run, with no atom moved and the spins started along c. All the others leave it out.", "The hull is built from a list of measured and predicted phases of these elements, in the same method. Most of those were relaxed by a learned potential and then loosely by DFT, which in a few left the potential's cell as it was.", "The energies of the metals with a U, and of O₂, F₂ and Cl₂, each have a shift that is fitted to measured formation enthalpies.", "A label such as O1 counts that element's sites, in the structure's order.", "The formation energy is relative to bcc K, bcc Ba, Np's fitted energy and O₂'s fitted energy.", "Our list of phases has no other structure of this formula, so none was compared.", "The moments on neptunium are the spins alone, without the orbital moment, which opposes the spin and is usually as large or larger. The real moments on neptunium, and their order, may be quite different, or they may vanish.", "Neptunium has no stable isotope, so this crystal is radioactive.", "Its gap is called direct or indirect in the zone of the magnetic cell, which is twice as large as the crystal's primitive cell and folds its bands.", "The formation energy isn't corrected for spin–orbit coupling.", "In our tests on NpO₂ and PuO₂, the gap in r²SCAN+U was 0.9 to 1.4 eV too narrow (against the measured gaps in McCleskey et al., J. Appl. Phys. 113, 013515, 2013).", "With spin–orbit coupling a gap in r²SCAN+U is usually too narrow, so it needn't be nearer the real one than the gap without.", "r²SCAN+U can choose the wrong magnetic order, or give one to a crystal that really has none."], "caution": "Some of these results are doubtful; see the notes after them.", "structure": {"cell": {"a": 8.762}, "sites": [["K", "8c", 0.25, 0.25, 0.25], ["Ba", "2a", 0, 0, 0], ["Np", "6b", 0, 0.5, 0.5], ["O", "12d", 0.25, 0, 0.5], ["O", "12e", 0.2851, 0, 0]], "relaxed_in": "r²SCAN+U (U = 1 eV on Np)", "before_relaxation": {"source": "a calculated one from the Alexandria database", "space_group": "Im-3m", "cell": {"a": 8.855}, "sites": [["K", "8c", 0.25, 0.25, 0.25], ["Ba", "2a", 0, 0, 0], ["Np", "6b", 0, 0.5, 0.5], ["O", "12d", 0.25, 0, 0.5], ["O", "12e", 0.285, 0, 0]]}}, "values": {"formation_energy_eV_per_atom": -2.796, "energy_above_hull_meV_per_atom": 41, "band_gap_eV": 2.37, "gap_is_direct": false, "least_direct_gap_eV": 2.38, "density_g_per_cm3": 5.91, "volume_Å3_per_atom": 16.82, "magnetic_order": "antiferromagnetic", "kind_of_order_is_decided_in_this_method": true, "net_moment_μB_per_formula_unit": 0.0, "band_gap_with_spin_orbit_eV": 1.52, "dimensions_of_bonding": 3, "is_polar": false, "nearest_neighbours_Å": {"Np–O": 1.88, "Ba–O": 2.5, "K–O": 3.1}, "neighbours": {"K": "12 O (6 at 3.10 and 6 at 3.11 Å) [KO₁₂ cuboctahedron]", "Ba": "6 O at 2.50 Å [BaO₆ octahedron]", "Np": "6 O (2 at 1.88 and 4 at 2.19 Å, the nearest two 180° apart) [NpO₆ octahedron, uneven bonds]", "O1": "2 Np at 2.19 Å (180° apart) and 4 K at 3.10 Å", "O2": "1 Np at 1.88 Å, 1 Ba at 2.50 Å and 4 K at 3.11 Å"}, "shortest_distances_of_other_pairs_Å": {"K–Ba": 3.79, "K–Np": 3.79}, "lowest_mixture_of_other_formulas": [{"formula": "K2NpO4", "space_group": "I4/mmm", "share_of_atoms": 0.7, "formation_energy_eV_per_atom": -2.67, "structure_is_from": "the Materials Project"}, {"formula": "BaNpO4", "space_group": "Pbcm", "share_of_atoms": 0.3, "formation_energy_eV_per_atom": -3.227, "structure_is_from": "the Materials Project"}], "energy_above_that_mixture_meV_per_atom": 41}, "notes_on_the_results": {"notes": ["Through its 6 O, Ba shares corners with 6 Np. Through its 6 O, Np shares corners with 2 Ba and 4 Np (Np–O–Np 180°). That count leaves out K.", "Occupations of the f shells' natural orbitals, out of 1 for each spin, with U = 1 eV on Np: Np, majority 1.00, 0.52, 0.28 × 2, 0.15 × 2, 0.10 and minority 0.44, 0.20 × 2, 0.14 × 2, 0.10, 0.00. These 5f orbitals are found without spin–orbit coupling, which would mix them, so the real states are combinations of them.", "The electrons with a U may settle in several states, and this is the lowest that a search found in this cell.", "Its band edges weren't searched for again with spin–orbit coupling, so its gap with that may be too wide."]}, "run_times": {"relaxation_and_ground_state": ["The learned potential PET-OMat, first guess at the structure, which DFT may not use (20 atoms): 9 s on 4 vCPUs (AMD EPYC).", "r²SCAN+U single point, 12 runs: from 5 s (20 atoms, 3×3×3 k-mesh, light settings) to 41 s (20 atoms, 108 k-points, spin-polarised) on 4 vCPUs, summing to 4.7 min.", "r²SCAN+U single point, 2 runs (spin-polarised): 12 s (20 atoms, 3×3×3 k-mesh) and 20 s (40 atoms, 54 k-points) on 16 vCPUs (AMD EPYC).", "r²SCAN+U search for the lowest filling of the orbitals, 2 runs (spin-polarised, light settings): 16 s (40 atoms, 4 k-points) and 67 s (20 atoms, 2×2×2 k-mesh) on 4 vCPUs (AMD EPYC).", "r²SCAN+U relaxation (20 atoms, 3×3×3 k-mesh, spin-polarised, 4 steps): 38 s on 4 vCPUs (AMD EPYC).", "r²SCAN+U single point with band energies, 3 runs (40 atoms, spin-polarised): from 18 s (3×3×3 k-mesh, bands at 8 k-points) to 34 s (54 k-points, bands at 27 k-points) on 16 vCPUs (AMD EPYC), summing to 83 s.", "r²SCAN+U+SOC single point with band energies (40 atoms, 3×3×3 k-mesh, bands at 8 k-points): 5.2 min on 16 vCPUs (AMD EPYC).", "Together these used 2.3 vCPU-hours."]}}